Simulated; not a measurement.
{"formula": "SnV4S8", "space_group": "F-43m", "property": "electric field gradients and quadrupole couplings", "method": {"name": "r²SCAN", "program": "dft", "known_error": "In our tests on 74 crystals, none a known magnet or with a U, 83 quadrupole couplings lay typically 10% from the measured ones, but small ones can be far off, and in four salts with nearly degenerate d orbitals Fe's Mössbauer splittings were mostly 1.6 to 3 times too large."}, "notes": ["The gradients are for atoms at rest. Vzz is the tensor's principal value of largest size. A coupling is the size of eQVzz/h, for the isotope's tabulated quadrupole moment Q (Stone, IAEA, INDC(NDS)-0833, 2021). A site's number counts its element's sites in the structure's order.", "Spin–orbit coupling is left out, which can move the gradients at and beside Sn. In our tests it moved some heavy elements' by next to nothing, and Bi's in Bi₂Se₃ by over half.", "The gradients are those of the magnetic state, whose order, uneven filling of the orbitals or slight distortion can give a site a gradient or an asymmetry that the structure's symmetry forbids. Where it makes a site's atoms differ, the largest is given. An NQR line leaves out the hyperfine field of that order, which would split it.", "The remaining notes are on the crystal's structure and ground state.", "r²SCAN can choose the wrong magnetic order, or give one to a crystal that really has none."], "caution": "Some of these results are doubtful; see the notes after them.", "values": {"sites": {"Sn": {"Vzz_1e21_V_per_m2": 0.073, "asymmetry": 0.0}, "V": {"Vzz_1e21_V_per_m2": -1.78, "asymmetry": 0.81, "Vzz_axis": "at 60° to its shortest bond (to S)", "isotope": "51V", "quadrupole_coupling_size_MHz": 2.24, "highest_NQR_line_MHz": 0.447}, "S1": {"Vzz_1e21_V_per_m2": 12.0, "asymmetry": 0.0, "isotope": "33S", "quadrupole_coupling_size_MHz": 20.2, "highest_NQR_line_MHz": 10.1}, "S2": {"Vzz_1e21_V_per_m2": -3.09, "asymmetry": 0.03, "isotope": "33S", "quadrupole_coupling_size_MHz": 5.18, "highest_NQR_line_MHz": 2.59}}}, "structure": {"cell": {"a": 9.986}, "sites": [["Sn", "4a", 0, 0, 0], ["V", "16e", 0.3924, 0.3924, 0.3924], ["S", "16e", 0.1396, 0.1396, 0.1396], ["S", "16e", 0.6236, 0.6236, 0.6236]], "relaxed_in": "r²SCAN", "starting_structure": "a calculated one, made by putting other elements into a structure from the Materials Project or the Crystallography Open Database and relaxing it with the learned potential PET-OMat"}, "ground_state": {"method": "r²SCAN", "program": "dft", "energy_above_hull_meV_per_atom": 12, "magnetic_order": "antiferromagnetic"}, "notes_on_the_results": {"notes": ["By Löwdin's projections, V's d orbitals hold 3.73 electrons, and dxy + dx²−y² − (dxz + dyz)/2 − dz² is −0.14, with z along the axis of Vzz. These counts move charge from anions to cations, so they compare only between sites with like neighbours, and to about 0.03 electron. A positive imbalance makes Vzz more positive, but uneven p orbitals, which aren't counted, often outweigh it.", "Where the asymmetry is near 1, Vzz's sign and axis say little.", "The remaining notes are on the crystal's structure and ground state.", "In its magnetic order, a distortion strains the crystal by up to 1.1% and shifts atoms by up to 0.04 Å, which is averaged out in the structure that is given.", "Calculated moments can open a gap as narrow as this crystal's in one that is really a metal, as r²SCAN's do in TaSe₂, though a real gap may also be wider."]}, "run_times": {"this_property": ["r²SCAN single point with electric field gradients (26 atoms, 108 k-points, spin-polarised): 85 s on 16 vCPUs (AMD EPYC).", "r²SCAN single point (26 atoms, 108 k-points, spin-polarised): 80 s on 16 vCPUs (AMD EPYC).", "Together these used 44 vCPU-minutes."]}}